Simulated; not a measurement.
{"material": "amorphous Si₃₅Ge₃₁Se₃₄", "family": "infrared chalcogenide glasses", "design": {"base": "Se", "second": "Ge", "second_percent": 31, "third": "Si", "third_percent": 35, "fourth": null, "fourth_percent": 0}, "nominal_atomic_percent": {"Ge": 31.0, "Se": 34.0, "Si": 35.0}, "method": "A learned potential (a NEP) cooled 6 melts of about 100 atoms (starting temperature 1200 K) at 0.7 K/ps, under 0.3 GPa, and another, PET-MAD, annealed them. r²SCAN+rVV10 then relaxed each glass's atoms and volume at 0 K. The melts were cooled under a load, which was chosen to bring six trial glasses near their measured densities. So fast a quench leaves more disorder than a real glass has, and the composition may really crystallise or unmix. VASP then calculated the cells in r²SCAN+rVV10 at one k-point, without spin. A cell counts as relaxed if no force is over 0.15 eV/Å. A learned potential proposes how the ions follow a strain or a field, and directions in which it slides are pinned. That can leave one cell's modulus a fifth too high. The moduli are Voigt's averages, an upper bound. Neighbours are counted within 0.4 Å of the sum of their covalent radii but not across four-membered rings, and their means are over the atoms. The mean bond length averages each kind of bond's median. The formation energy is from the elements' crystals and molecules, whose runs had their own cutoff and k-meshes, with no correction. The electrons' responses are plain r²SCAN's. The spectrum is of independent electrons on a finer mesh, with the empty bands raised by HSE06's shift. Tauc's line is fitted where α is 100,000 to 400,000 per cm. The index is at 1550 nm, from that spectrum alone. The index leaves out the defects' absorption, below the Tauc gap or under 0.25 eV in r²SCAN. A nearly gapless cell's index can be a fifth from the others'.", "check_against_measurements": {"summary": "Against measurements on chalcogenide films and glasses, this method's mean error, and its root-mean-square error in a change, were: density 3% low and 4% (32 cases, and 1 with no value); Young's modulus 14% low and 20% (32 cases); index 7% high and 11% (18 cases); dielectric constant κ 4% high and 24% (8 cases, and 2 with no value); Tauc gap 22% low and 29% (27 cases). Over amorphous materials of all sorts, they were 1% high and 2% for 50 bond lengths, and 1% high and 13% for 53 coordination numbers. Between like materials the Tauc gap did no better than predicting no change. There were too few cases to judge dielectric constant κ. No formation energy or thermal conductivity was compared.", "properties": {"density": {"bar": "met", "least_change_taken_as_resolved": "10%"}, "Young's modulus": {"bar": "missed, with an error in a change of 20%, against a bar of 13% and 44% for predicting no change", "least_change_taken_as_resolved": "22%"}, "refractive index": {"bar": "missed, with an error in a change of 11%, against a bar of 3.5% and 22% for predicting no change", "least_change_taken_as_resolved": "13%"}, "mean bond length": {"bar": "missed, with an error in a change of 2.7% among films, against a bar of 2% and 22% for predicting no change", "least_change_taken_as_resolved": "4%"}, "mean coordination number": {"bar": "missed, with an error in a change of 13% (15% among films), against a bar of 10% and 69% for predicting no change", "least_change_taken_as_resolved": "17%"}}, "failed": {"Tauc gap, between like materials": "an error in a change of 29%, against a bar of 9% and 24% for predicting no change"}}, "remarks": ["Tauc's line is fitted to the cells' mean r²SCAN spectrum of independent electrons, raised by that much, where α is 100,000 to 400,000 cm⁻¹."], "density_g_per_cm3": {"mean": 3.995, "standard_error": 0.022, "cells": 6}, "youngs_modulus_gpa": {"mean": 55.273, "standard_error": 1.719, "cells": 6}, "refractive_index": {"mean": 3.348, "standard_error": 0.028, "cells": 4}, "static_dielectric_constant": {"mean": 13.03, "standard_error": 0.499, "cells": 3}, "tauc_gap_ev": {"mean": 1.124, "standard_error": 0.055, "cells": 4}, "mean_coordination": {"mean": 3.303, "standard_error": 0.01, "cells": 6}, "mean_bond_length_angstrom": {"mean": 2.394, "standard_error": 0.004, "cells": 6}, "formation_energy_ev_per_atom": {"mean": -0.064, "standard_error": 0.002, "cells": 6}, "reuss_lower_bound_on_youngs_modulus_gpa": 53.489, "neighbours": {"Ge": {"Ge": {"number": 1.774, "median_distance_angstrom": 2.493}, "Se": {"number": 0.763, "median_distance_angstrom": 2.462}, "Si": {"number": 1.274, "median_distance_angstrom": 2.421}}, "Se": {"Ge": {"number": 0.696, "median_distance_angstrom": 2.462}, "Si": {"number": 1.431, "median_distance_angstrom": 2.306}}, "Si": {"Ge": {"number": 1.129, "median_distance_angstrom": 2.421}, "Se": {"number": 1.39, "median_distance_angstrom": 2.306}, "Si": {"number": 1.476, "median_distance_angstrom": 2.352}}}, "spectrum": {"note": "Near and below the gap it includes the defect states that so fast a quench leaves.", "photon_energy_ev": [0.1, 0.6, 1.1, 1.6, 2.1, 2.6, 3.1, 3.6, 4.1], "epsilon_2": [0.0, 0.555, 1.182, 2.74, 4.863, 7.204, 9.218, 11.367, 12.807]}, "notes_on_the_results": {"remarks": ["Cell 4 gave no response to a field. Its gap in r²SCAN is under 0.25 eV, which is too narrow for a finite field.", "HSE06's highest filled and lowest empty levels at Γ, which may be a defect's, lie 1.17, 0.98, 1.16, 0.23 eV apart in the cells. It puts the six levels on each side of the gap 0.38 eV further apart, on average, than r²SCAN does.", "The cells' own indices are 3.314, 3.430, 3.329, 3.319, and those cells' mean density is 3.988 g/cm³."]}, "run_times": ["melt and quench on a learned NEP in LAMMPS, and an anneal on PET-MAD-S 1.6, 6 runs (100 atoms): 924 to 1,004 s each on 4 vCPUs (Intel Xeon).", "r²SCAN+rVV10 relaxation in VASP, 6 runs (100 atoms): 297 to 958 s each on 16 vCPUs (AMD EPYC, Intel Xeon).", "r²SCAN response to a field in VASP, 3 runs (100 atoms): 1,012 to 1,735 s each on 16 vCPUs (AMD EPYC, Intel Xeon).", "r²SCAN+rVV10 force constants in VASP, 3 runs (100 atoms): 382 to 857 s each on 16 vCPUs (AMD EPYC, Intel Xeon).", "r²SCAN+rVV10 elastic constants in VASP, 6 runs (100 atoms): 607 to 812 s each on 16 vCPUs (AMD EPYC, Intel Xeon).", "HSE06 levels in VASP, 4 runs (100 atoms): 109 to 154 s each on 16 vCPUs (AMD EPYC, Intel Xeon).", "r²SCAN optical spectrum in VASP, 4 runs (100 atoms): 323 to 518 s each on 16 vCPUs (AMD EPYC, Intel Xeon).", "r²SCAN response to a field in VASP, with no result: 64 s on 16 vCPUs (Intel Xeon)."]}